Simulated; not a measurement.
{"formula": "WC", "space_group": "P-6m2", "property": "sound speeds, the Debye temperature, and rough estimates of the thermal conductivity", "method": {"name": "Christoffel's equation for sound, starting from the crystal as relaxed in rVV10", "program": "VASP 6.6.1", "run_in": "rVV10", "by_quantity": ["Debye temperature, longitudinal speed of sound, transverse speed of sound: rVV10, from the elastic constants"], "in_general": "The elastic constants, from strained cells in the ground state's own method, give the speeds and the Debye temperature. Cahill's model gives the conductivity of a glass, and Slack's formula a rough one for the crystal, with no scattering calculated and the anharmonicity guessed from Poisson's ratio. In our test on 51 measured crystals, with r²SCAN's elastic constants, Slack's was typically off by a factor of 2.6, either way. The ground state's own program gives the stresses. Our own scripts fit the elastic constants to them, and apply the published formulas."}, "values": {"longitudinal_sound_speed_of_a_polycrystal_in_km/s": 6.95, "shear_sound_speed_of_a_polycrystal_in_km/s": 4.23, "Debye_mean_of_the_sound_speeds_in_km/s": 4.66, "highest_sound_speed_in_any_direction_in_km/s": 7.75, "lowest_sound_speed_in_any_direction_in_km/s": 3.88, "acoustic_impedance_of_a_polycrystal_in_MRayl": 105.0, "Debye_temperature_from_the_elastic_constants_in_K": 628, "least_lattice_thermal_conductivity_at_300_K_by_Cahill's_model_in_W/(m_K)": 1.39, "lattice_thermal_conductivity_at_300_K_by_Slack's_formula_in_W/(m_K)": null}, "structure": {"cell": {"a": 2.943, "c": 2.868}, "sites": [["W", "1a", 0, 0, 0], ["C", "1d", "1/3", "2/3", 0.5]], "relaxed_in": "rVV10", "starting_structure": "a measured one from the Crystallography Open Database"}, "notes_on_the_results": {"notes": ["Sound, from the elastic constants by VASP's rVV10: in a polycrystal 6.95 km/s lengthwise and 4.23 in shear, from a bulk modulus of 369 GPa, a shear modulus of 270 GPa and a density of 15.12 g/cm³. Its acoustic impedance is 105.0 MRayl.", "The three waves' speeds in km/s are 6.68, 4.34 and 3.88 along a; 7.75, 4.34 and 4.34 along c. Over all directions they range from 3.88 to 7.75.", "Debye temperature: 628 K, from a mean speed of 4.66 km/s, which is over the single crystal's directions and weights the slowest waves most.", "Cahill's model gives 1.39 W/(m K) at 300 K for the conductivity that its lattice would have as a glass, which is roughly the least that it could have.", "In rVV10 it is a metal, whose electrons carry and scatter heat, so Slack's estimate is left out."]}, "run_times": {"this_calculation": ["The learned potential PET-OMat, finite-difference Hessian to precondition DFT's relaxation, 4 runs (2 atoms): 1 to 8 s each on 4 vCPUs (Intel Xeon), summing to 18 s.", "VASP, rVV10 relaxation in a fixed cell for the elastic constants, 4 runs (2 atoms, 28×28×28 k-mesh): from 54 s (1 step) to 16 min (3 steps) on 16 vCPUs (AMD EPYC), summing to 27 min.", "Together these used 7.2 vCPU-hours."]}}